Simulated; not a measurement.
{"series": "CHCCHCHC*, on the clean faces of conductors", "what_changes": "the face", "about": "These values are gathered from the members' own records, and the series may have further members that aren't given here. A pair of members is compared in the methods that have both. The methods disagree on it if two put it in opposite orders, each by more than any stated margin, and it's otherwise too close to tell if one is within that margin. Signs are counted likewise. A percentage is null where the mean size is within the margin. Agreement between methods doesn't show that they're right.", "quantities": [{"quantity": "the energy of 5 CH4(g) → CHCCHCHC* + 8.5 H2(g), in eV", "methods_and_checks": ["Plane-wave PAW DFT. rev-vdW-DF2 made the structures and vibrations, from starts that learned potentials proposed, and r²SCAN+rVV10, optB88-vdW and RPBE are single points on those structures. optB88-vdW is close kin to rev-vdW-DF2, so their agreement shows little, and RPBE has no dispersion, so it binds large fragments too weakly. A star marks what is adsorbed. Each fragment is alone in its cell on a clean face, where a film that grows is crowded and rough. Energies are electronic, with no zero-point energy unless they say so. Against 9 binding energies of H, O and small molecules on Ru, Rh and Ir, derived from measurements, the mean absolute error was 0.33 eV (29% of the mean size) in rev-vdW-DF2, 0.49 (43%) in r²SCAN+rVV10, 0.33 (29%) in optB88-vdW and 0.29 (25%) in RPBE. In rev-vdW-DF2, all of them were too strong. RPBE's error is mostly that of NH₃ and two alkanes, which it binds too weakly or not at all. In rev-vdW-DF2, 7 differences between them of over 0.2 eV (0.61 on average) were 25% off, and 100% had the right sign. So rev-vdW-DF2 missed our pass mark (0.2 eV and 25%, with differences under 50% off and 85% right in sign). Trends between faces are barely tested. No measured case had a halogen, a precursor or a large ligand, or was on Mo or a compound."], "members": [{"member": "C49-TiSi₂(021)", "rev-vdW-DF2": 5.49, "r²SCAN+rVV10": 6.27, "optB88-vdW": 5.51, "RPBE": 7.21}, {"member": "Co(0001)", "rev-vdW-DF2": 5.23, "r²SCAN+rVV10": 6.34, "optB88-vdW": 5.34, "RPBE": 7.09}, {"member": "Cu(111)", "rev-vdW-DF2": 8.01, "r²SCAN+rVV10": 8.42, "optB88-vdW": 8.05, "RPBE": 9.58}, {"member": "Ir(100)", "rev-vdW-DF2": 3.89, "r²SCAN+rVV10": 4.3, "optB88-vdW": 4.08, "RPBE": 5.7}, {"member": "Ir(111)", "rev-vdW-DF2": 4.63, "r²SCAN+rVV10": 5.15, "optB88-vdW": 4.75, "RPBE": 6.29}, {"member": "NbSi₂(10-12)", "rev-vdW-DF2": 5.3, "r²SCAN+rVV10": 6.03, "optB88-vdW": 5.32, "RPBE": 7.06}, {"member": "Ni(111)", "rev-vdW-DF2": 5.39, "r²SCAN+rVV10": 6.21, "optB88-vdW": 5.48, "RPBE": 7.14}, {"member": "Ni₂Al₃(10-11)", "rev-vdW-DF2": 5.26, "r²SCAN+rVV10": 5.92, "optB88-vdW": 5.09, "RPBE": 6.7}, {"member": "Pt(111)", "rev-vdW-DF2": 5.33, "r²SCAN+rVV10": 5.79, "optB88-vdW": 5.45, "RPBE": 7.04}, {"member": "Ru(10-11)", "rev-vdW-DF2": 3.76, "r²SCAN+rVV10": 4.26, "optB88-vdW": 3.99, "RPBE": 5.61}, {"member": "W(110)", "rev-vdW-DF2": 2.82, "r²SCAN+rVV10": 3.12, "optB88-vdW": 3.0, "RPBE": 4.49}, {"member": "tetragonal MoSi₂(110)", "rev-vdW-DF2": 5.02, "r²SCAN+rVV10": 5.66, "optB88-vdW": 5.09, "RPBE": 6.83}, {"member": "γ-TiAl(110)", "rev-vdW-DF2": 5.12, "r²SCAN+rVV10": 5.87, "optB88-vdW": 5.1, "RPBE": 6.93}, {"member": "ε-TaN(10-11)", "rev-vdW-DF2": 4.8, "r²SCAN+rVV10": 5.33, "optB88-vdW": 4.7, "RPBE": 6.39}, {"member": "η₂-CuAl(001)", "rev-vdW-DF2": 6.72, "r²SCAN+rVV10": 7.61, "optB88-vdW": 6.45, "RPBE": 8.01}, {"member": "θ-CuAl₂(001)", "rev-vdW-DF2": 5.71, "r²SCAN+rVV10": 6.37, "optB88-vdW": 5.48, "RPBE": 6.94}], "agreement": {"margin": 0.05, "all methods but RPBE": {"on_each_member's_sign": {"agree": 16, "disagree": 0}, "on_each_pair's_order": {"agree": 100, "disagree": 7, "too_close_to_tell": 13}}, "all methods": {"on_each_member's_sign": {"agree": 16, "disagree": 0}, "on_each_pair's_order": {"agree": 98, "disagree": 14, "too_close_to_tell": 8}}, "r²SCAN+rVV10 against rev-vdW-DF2": {"on_each_member's_sign": {"agree": 16, "disagree": 0}, "on_each_pair's_order": {"agree": 108, "disagree": 6, "too_close_to_tell": 6}, "mean_difference": 0.636, "mean_absolute_difference_as_percent_of_the_mean_size": 12.3, "mean_absolute_difference_in_changes_between_members_as_percent_of_their_mean_size": 19.3}, "optB88-vdW against rev-vdW-DF2": {"on_each_member's_sign": {"agree": 16, "disagree": 0}, "on_each_pair's_order": {"agree": 107, "disagree": 0, "too_close_to_tell": 13}, "mean_difference": 0.025, "mean_absolute_difference_as_percent_of_the_mean_size": 2.4, "mean_absolute_difference_in_changes_between_members_as_percent_of_their_mean_size": 13.6}, "RPBE against rev-vdW-DF2": {"on_each_member's_sign": {"agree": 16, "disagree": 0}, "on_each_pair's_order": {"agree": 106, "disagree": 7, "too_close_to_tell": 7}, "mean_difference": 1.66, "mean_absolute_difference_as_percent_of_the_mean_size": 32.2, "mean_absolute_difference_in_changes_between_members_as_percent_of_their_mean_size": 16.8}}}]}